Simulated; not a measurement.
{"formula": "Na4CoO3", "space_group": "Cc", "property": "a calculation that gave no result", "of": {"calculation": "magnetocrystalline anisotropy", "settings": {"functional": "r2SCAN", "self-consistent": false}}, "method": {"name": "magnetocrystalline anisotropy, for the crystal as relaxed in r²SCAN+U (U = 2.3 eV on Co)", "program": "dft"}, "notes": ["The remaining notes are on the crystal's structure and ground state.", "In our tests on oxides, the gap in r²SCAN with a U missed measured ones by 0.5 eV on average, and was about as often too wide as too narrow.", "r²SCAN+U can choose the wrong magnetic order, or give one to a crystal that really has none."], "structure": {"cell": {"a": 10.946, "b": 5.721, "c": 8.092, "beta": 113.69}, "sites": [["Na", "4a", 0, 0.1555, 0], ["Na", "4a", 0.0966, 0.3417, 0.6856], ["Na", "4a", 0.1968, 0.2122, 0.4044], ["Na", "4a", 0.2729, 0.3355, 0.0889], ["Co", "4a", 0.3693, 0.1459, 0.8056], ["O", "4a", 0.0333, 0.4917, 0.395], ["O", "4a", 0.2014, 0.0051, 0.6629], ["O", "4a", 0.3193, 0.4488, 0.8476]], "relaxed_in": "r²SCAN+U (U = 2.3 eV on Co)", "starting_structure": "a measured one from the Crystallography Open Database"}, "ground_state": {"method": "r²SCAN+U", "program": "dft", "energy_above_hull_meV_per_atom": 0, "magnetic_order": "antiferromagnetic"}, "notes_on_the_results": {"notes": ["The anisotropy is not settled, since the spins' response to spin–orbit coupling comes out unstable. An unstable response may be the method's fault, or the calculated collinear order may be no minimum.", "The remaining notes are on the crystal's structure and ground state.", "The crystal's relaxation began in space group P1 with 16 atoms in the primitive cell, and ended within 0.03 Å of the higher symmetry of space group Cc."]}, "run_times": {"this_calculation": ["r²SCAN single point with force-theorem magnetic anisotropy, stopped by an error, 3 runs (32 atoms, 24 k-points, spin-polarised): 2.4 to 3.4 min each on 16 vCPUs (AMD EPYC), summing to 8.8 min."]}}